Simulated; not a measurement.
{"formula": "CdZn4S5", "space_group": "P3m1", "property": "point defect", "of": {"defect": "N on S's site", "site": ["S", "1b", "1/3", "2/3", 0.3854]}, "method": {"name": "HSE06 supercell at one k-point, with the atoms held where r²SCAN left them after a search in PBEsol, and corrected for its size", "program": "VASP 6.6.1, with our DFT code for the band gap and the permittivities, and pydefect 0.10.1 for the correction"}, "notes": ["The remaining notes are on the crystal's structure and ground state.", "The gap in r²SCAN is typically 20 to 30% too narrow, by our tests."], "caution": "Some of these results are doubtful; see the notes after them.", "values": {"stable_charges": null, "transition_levels": null}, "structure": {"cell": {"a": 3.864, "c": 31.972}, "sites": [["Cd", "1a", 0, 0, 0], ["Cd", "1a", 0, 0, 0.2094], ["Zn", "1a", 0, 0, 0.4092], ["Zn", "1a", 0, 0, 0.6029], ["Zn", "1a", 0, 0, 0.7966], ["Zn", "1b", "1/3", "2/3", 0.1027], ["Zn", "1b", "1/3", "2/3", 0.3123], ["Zn", "1b", "1/3", "2/3", 0.506], ["Zn", "1b", "1/3", "2/3", 0.6998], ["Zn", "1b", "1/3", "2/3", 0.8932], ["S", "1a", 0, 0, 0.0791], ["S", "1a", 0, 0, 0.2885], ["S", "1a", 0, 0, 0.4822], ["S", "1a", 0, 0, 0.676], ["S", "1a", 0, 0, 0.8697], ["S", "1b", "1/3", "2/3", 0.1754], ["S", "1b", "1/3", "2/3", 0.3854], ["S", "1b", "1/3", "2/3", 0.5791], ["S", "1b", "1/3", "2/3", 0.7728], ["S", "1b", "1/3", "2/3", 0.9659]], "relaxed_in": "r²SCAN", "starting_structure": "a calculated one from the Materials Project"}, "ground_state": {"method": "r²SCAN", "program": "our DFT code", "energy_above_hull_meV_per_atom": 23, "magnetic_order": "none"}, "notes_on_the_results": {"notes": ["Charges from +1 to −1 were calculated, in a supercell of 180 atoms whose images lie 11.6 Å apart. There, at one mean-value k-point, away from Γ, VASP relaxed twelve defect structures with PBEsol, and then, with r²SCAN, the best at each charge that the defect held. A relaxation stops, often at its first step in the second functional, once it is predicted to gain under 4 meV more in the first or 8 meV in the second, and that gain is counted. One that runs out of steps may have up to 50 meV left. The size correction (after Kumagai and Oba) uses a static permittivity of 8.5 to 8.8 by axis. Of three sites it is on the one that is lowest at a charge of −1, by 0.09 and 0.23 eV in PBEsol. Its other charges were started only there, and on another site its levels may differ. Of the ten sites that S has, only three were calculated.", "VASP then ran HSE06 on two of the defect's structures and on the perfect cell, with the atoms held. Those are the states that were stable in r²SCAN or might become so, and the hybrid hasn't tested any other charge. The valence-band top is the perfect cell's highest level, moved by r²SCAN's step from its k-point to the true top, and the gap of 2.6 eV is HSE06's by our DFT code.", "Its levels in HSE06 aren't settled, since not every run finished soundly.", "Counting from the valence-band top, the study from r²SCAN's energies, in the same gap, has (0/−1) shallow, about 0.23 eV from the valence-band top by a hydrogen-like model.", "These further numbers aren't settled. HSE06 has only a state at a charge of −1, and so no level."], "on_the_method": {"known_error": "Only two deep acceptors' levels were checked, which were 0.06 and 0.13 eV deeper than measured."}}, "run_times": {"this_property": ["Our DFT code, r²SCAN single point (20 atoms, 36 k-points): 11 s on 4 vCPUs (Intel Xeon 6975P-C).", "Our DFT code, HSE06 single point (20 atoms, 36 k-points): 73 s on 16 vCPUs (AMD EPYC).", "Our DFT code, r²SCAN single point with band energies (20 atoms, 64 k-points, bands at 4 k-points): 19 s on 4 vCPUs (AMD EPYC).", "Our DFT code, r²SCAN DFPT Γ-point phonons, permittivity and Born charges with their ground state (20 atoms, 49 k-points, further k-points of its own for the field's response): 2.2 min on 16 vCPUs (AMD EPYC).", "pydefect, finite-size charge corrections, 18 runs: 2 to 7 s each on 4 vCPUs, summing to 70 s.", "Its runs, timed or not, include those on the perfect crystal, and the semilocal search for the defect's structures."]}}